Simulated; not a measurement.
{"formula": "Ba2Sc2Bi2S", "space_group": "I4/mmm", "property": "surface energy and work function", "of": {"face": "(1 0 1)", "terminations": ["ScS, with Ba at 0.83 Å beneath it as cut", "Ba, with Bi at 1.00 Å beneath it as cut"]}, "method": {"name": "r²SCAN+rVV10 on a slab", "program": "dft", "known_error": "In our r²SCAN tests on four faces of Fe and Ni, work functions were 0.25 to 1.0 eV too low, and Fe's mean surface energy matched measurement; other magnets' are untested."}, "notes": ["The slab was started in the crystal's magnetic order, and no other was tried at the face.", "The surface stress is rough: in our test on one face of a metal, it went from 0.8 to 1.9 N/m with the mesh and the thickness.", "The slab's two sides differ, so its energy and stress are their means, and any pair of numbers is in the order of the terminations.", "The slab is bare and stoichiometric. A learned potential (PET-OMat) chose its cut and starting positions, from which r²SCAN+rVV10 relaxed it, with its middle held. A reconstruction may have been missed, and no other thickness was tried.", "The values leave out spin–orbit coupling."], "caution": "Some of these results are doubtful; see the notes after them.", "structure": {"cell": {"a": 4.948, "c": 17.868}, "sites": [["Ba", "4e", 0, 0, 0.1732], ["Sc", "4c", 0, 0.5, 0], ["Bi", "4e", 0, 0, 0.383], ["S", "2a", 0, 0, 0]], "relaxed_in": "r²SCAN+rVV10", "starting_structure": "a calculated one from the Alexandria database", "slab": {"atoms": 21, "thickness_A": 14.3, "surface_cell": {"a": 4.95, "b": 9.59, "gamma": 104.9}}}, "values": {"mean_surface_energy_J_per_m2": 0.77, "work_function_eV": [2.59, 2.13], "mean_tensile_surface_stress_averaged_over_directions_N_per_m": 0.7, "outer_atoms_move_out_from_slab_middle_A": [{"Sc": -0.41, "S": 0.16}, {"Ba": -0.3}]}, "ground_state": {"method": "r²SCAN+rVV10", "program": "dft", "energy_above_hull_meV_per_atom": 21, "magnetic_order": "ferromagnetic", "kind_of_order_is_decided_in_this_method": false}, "notes_on_the_results": {"notes": ["Those differ slightly, which adds to the error of any difference between the runs, and can by itself fail a check.", "The cut breaks 8.7 Ba–Bi (3.64 Å), 4.4 Sc–Bi (3.24 Å), 4.4 Sc–Sc (3.50 Å), 2.2 Ba–S (3.10 Å) and 2.2 Sc–S (2.47 Å) bonds per nm², for the two new faces together.", "Another cut of this face gives 0.78 J/m², as the mean of its two sides.", "Another cut of this face gives 0.75 J/m².", "The remaining notes are on the crystal's structure and ground state.", "The magnetic order is undecided, since the lowest states are too close to rank with confidence. DFT often gives a metal weak moments that the real one lacks, so this one's may not be real."]}, "run_times": {"this_property": ["The learned potential PET-OMat, first guess at the structure, which DFT may not use (7 atoms): 9 s on 4 vCPUs (Intel Xeon).", "The learned potential PET-OMat, screening and relaxations of candidate slabs, 3 runs (at most 96 atoms): from 40 s (1 face) to 2.1 min (13 faces) on 16 vCPUs (AMD EPYC), summing to 3.6 min.", "r²SCAN+rVV10 relaxation in a fixed cell, 7 runs (spin-polarised, cell with vacuum): from 23 s (14 atoms, 64 k-points, 5 steps) to 8.5 min (21 atoms, 32 k-points, 7 steps) on 16 vCPUs, summing to 29 min.", "r²SCAN+rVV10 single point (14 atoms, 121 k-points, spin-polarised, cell with vacuum): 2.7 min on 16 vCPUs (Intel Xeon).", "r²SCAN+rVV10 single point, 11 runs (spin-polarised): from 62 s (7 atoms, 968 k-points) to 3.9 min (21 atoms, 55 k-points, cell with vacuum) on 16 vCPUs, summing to 25 min.", "Together these used 16 vCPU-hours.", "These runs were for 7 cuts of its faces together."]}}